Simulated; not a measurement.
{"formula": "TiW", "space_group": "Fd-3m", "property": "Raman spectrum", "method": {"name": "harmonic modes at Γ, from force constants by displacements in r²SCAN", "program": "The DFT code, with our own scripts for the modes and their symmetries", "known_error": "In our tests on 8 metals, half of 23 measured Raman lines were met within 2.1%, but three were 13 to 15% off."}, "notes": ["The lines' areas aren't calculated.", "Scattering by magnons is left out.", "The k-points can move a metal's low modes far: in our tests a denser mesh raised one by half in one metal, and made a large imaginary one real in another.", "The values leave out spin–orbit coupling.", "The remaining notes are on the crystal's structure and ground state.", "r²SCAN can give a metal moments that are too large, or that the real one lacks, and can choose the wrong order."], "caution": "Some of these results are doubtful; see the notes after them.", "values": {"lines_allowed_by_symmetry": 2, "strongest_line_cm-1": null, "strongest_line_percent_of_area": null, "strongest_line_efficiency_1e-9_per_cm_per_sr": null, "total_efficiency_1e-9_per_cm_per_sr": null, "lines": [{"frequency_cm-1": 117, "symmetry": "T2g", "kinetic_energy_and_motion": "W 93%"}, {"frequency_cm-1": 265, "symmetry": "T2g", "kinetic_energy_and_motion": "Ti 93%"}], "optical_modes_by_where_symmetry_allows_them": {"Raman": "2T2g", "infrared": "T1u"}}, "structure": {"origin_choice": 2, "cell": {"a": 6.366}, "sites": [["Ti", "8a", 0.125, 0.125, 0.125], ["W", "8b", 0.375, 0.375, 0.375]], "relaxed_in": "r²SCAN", "starting_structure": "an ordered model of a disordered alloy, made by putting other elements into a structure from the Materials Project or the Crystallography Open Database and relaxing it with the learned potential PET-OMat"}, "ground_state": {"method": "r²SCAN", "program": "dft", "energy_above_hull_meV_per_atom": 36, "magnetic_order": "ferromagnetic"}, "notes_on_the_results": {"notes": ["In r²SCAN the crystal has no gap, so any laser would be in resonance.", "A separate calculation of its harmonic spectrum, by frozen waves, found no imaginary mode at its own wavevectors."]}, "run_times": {"this_property": ["r²SCAN finite-difference Γ-point phonons with their ground state (4 atoms, 15×15×15 k-mesh, spin-polarised): 68 s on 16 vCPUs (AMD EPYC)."]}}